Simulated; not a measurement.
{"formula": "Mg6Ir5In", "space_group": "Cmmm", "property": "plasma frequency and Fermi velocity", "method": {"name": "r²SCAN", "program": "The DFT code and BoltzTraP2 26.3.1", "known_error": "In our tests on 28 metals, its plasma frequencies missed the measured ones by 13% in the median and were mostly too high, most of all in the magnets Fe and FeSn, at 1.7 and 2.6 times the measured."}, "notes": ["BoltzTraP2 interpolated the bands from 2220 irreducible k-points. The sums over the Fermi surface are at 300 K, without spin–orbit coupling. The plasma frequency is Drude's, unscreened. All electrons are taken to have one mean free path λ, which isn't calculated. Correlations that make electrons heavier are left out."], "values": {"plasma_frequency_eV": 4.8, "rms_fermi_velocity_1e5_m_per_s": 7.06, "resistivity_times_mean_free_path_1e-16_ohm_m2": 16.3, "lowest_plasma_frequency_eV": 3.85, "highest_plasma_frequency_eV": 5.36, "resistivity_times_mean_free_path_along_best_axis_1e-16_ohm_m2": 13.7, "resistivity_times_mean_free_path_along_worst_axis_1e-16_ohm_m2": 22.2}, "structure": {"cell": {"a": 4.415, "b": 13.28, "c": 6.337}, "sites": [["Mg", "4k", 0, 0, 0.2285], ["Mg", "8n", 0, 0.3249, 0.2396], ["Ir", "2b", 0.5, 0, 0], ["Ir", "4i", 0, 0.1635, 0], ["Ir", "4j", 0, 0.1599, 0.5], ["In", "2c", 0.5, 0, 0.5]], "relaxed_in": "r²SCAN", "starting_structure": "a calculated one from the Alexandria database"}, "ground_state": {"method": "r²SCAN", "program": "dft", "energy_above_hull_meV_per_atom": 62, "magnetic_order": "none"}, "notes_on_the_results": {"notes": ["The plasma frequency is 5.36 eV along a, 5.06 along b and 3.85 along c, with a root mean square of 4.80. On their own k-mesh, these sums have 0.27 states per eV and atom at the Fermi level.", "The resistivity times λ is 13.7 × 10⁻¹⁶ Ω m² along a, 15.2 along b and 22.2 along c, with a harmonic mean of 16.3.", "The remaining notes are on the crystal's structure and ground state.", "The crystal's relaxation began in space group P2/m with 12 atoms in the primitive cell, and ended within 0.03 Å of the higher symmetry of space group Cmmm."]}, "run_times": {"this_property": ["r²SCAN single point with band energies, 8 runs (12 atoms, 240 k-points): from 11 s (bands at 320 k-points) to 42 s (bands at 304 k-points) on 16 vCPUs, summing to 2.9 min.", "BoltzTraP2, band interpolation and Boltzmann transport, 4 runs (12 atoms, 6 bands): from 9 s (123 irreducible k-points) to 31 s (2,220 irreducible k-points) on 4 vCPUs (Intel Xeon), summing to 61 s.", "Together these used 50 vCPU-minutes."]}}